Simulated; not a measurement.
{"step": "HI* → H* + I*", "covered_by": "Cl*, 10 in the cell, or 8.9 a nm²", "face": "Mo(110)", "about": "Part of a network of reactions for the thermal atomic layer deposition of Mo on itself. The slab was cut from the crystal at rev-vdW-DF2's lattice (a = 3.149 Å), and is 6.7 Å thick, with its lowest 50% of atoms held. In rev-vdW-DF2's tests of this slab with Cl, CO and an adatom, a finer k-mesh than the energies' moved an energy of adsorption by up to 0.03 eV (1.5%), a wider cell (where the site was the same) by 0.02 eV (0.8%), and more held layers by 0.02 eV (0.9%), where the percentages are of those energies' mean size. ", "method": "Plane-wave PAW DFT in our DFT code. rev-vdW-DF2 made the structures and vibrations, from starts that learned potentials proposed, and r²SCAN+rVV10, optB88-vdW and RPBE are single points on those structures. optB88-vdW is close kin to rev-vdW-DF2, so their agreement shows little. RPBE has no dispersion, so it binds large fragments too weakly, to the slab and to each other. A star marks what is adsorbed. Energies are electronic, with no zero-point energy unless they say so. PET-MAD ran with D3 dispersion. The slab is Mo64, with its lowest 32 atoms held, in a cell of 1.12 nm² by 25 Å, with a dipole correction. Its k-mesh is 2×2 shifted for structures and 3×3 for energies, which are extrapolated from a Gaussian smearing of 0.2 eV. Each energy had a search for lower electronic states. rev-vdW-DF2's also tested for a magnet, and the other methods have spin only where it found one. In a bond or a structure the slab's atoms are marked (s) and the layer's (l), and z is from the slab's highest atom under the layer alone. Atoms count as bonded within 1.22 times the sum of their covalent radii plus 0.1 Å, and hollows of different stacking aren't told apart. Wavenumbers are with the slab held still, so by the reduced mass the stretch of a bond to one of its atoms is too low, by up to about half where that atom is much the lighter. The layer is held still too, so the stretch of a heavy atom's bond to one of its light atoms can be several times too low. The layer's copies are spectators, and whatever the equation names is added to them. Every structure has that same count, which stay whole on the slab but are arranged anew, and its energy is taken against the layer alone, as its own search arranged it, which needn't be the lowest way. What is added can squeeze the spectators into the rest of a small cell, which can cost more than on a wide face at this coverage. Only a metal atom that is added, bare or in a complex, may bond to spectators, and not if one of its ligands is their like. Any other bond to one counts as another species, and so as another step. Whether such a layer would form, or last at a process's temperature, isn't tested here. Each reactant and product is at its lowest found, in a cell of its own with the whole layer.", "the_layer_alone_in_rev-vdW-DF2": {"copies_by_their_bonds": {"Cl to 3 Mo": 10}}, "search": "The learned potential PET-MAD began 18 scans and 40 guesses with the bonds half made, tried tops in 112 further arrangements of the spectators, and refined the lowest. A further search put DFT's top on the clean face among the spectators. DFT tried only the lowest few paths, and a lower one may exist. Moves between sites, of the spectators too, are taken to be faster than the step.", "known_errors": ["Against 15 barriers of small molecules on Ru, Rh, Ir and NiAl, derived from measurements (three are those of functionals that match molecular beams, one of them RPBE), the mean absolute error was 0.41 eV (46% of the mean size) in rev-vdW-DF2, 0.50 (55%) in r²SCAN+rVV10, 0.35 (39%) in optB88-vdW and 0.16 (18%) in RPBE. On average rev-vdW-DF2 put the 7 from the gas 0.56 eV (77%) too low, the 5 splittings on the surface 0.29 eV (31%) too low and the 3 recombinations 0.28 eV (22%) too high. In rev-vdW-DF2, 29 differences between them of over 0.2 eV (0.87 on average) were 58% off, and 86% had the right sign. So rev-vdW-DF2 missed our pass mark (0.2 eV and 25%, with differences under 50% off and 85% right in sign). RPBE met it. Trends between faces are barely tested. No measured case had a halogen, a precursor or a large ligand, or was on Mo or a silicide.", "That check is of clean faces. Among spectators only two values were checked, water's binding among O on Ru and CO's barrier to burning among O on Rh (with 0.44 of a layer, against the measured 0.5), and the mean absolute error was 0.18 eV (20% of the mean size) in rev-vdW-DF2, 0.33 (37%) in r²SCAN+rVV10, 0.18 (21%) in optB88-vdW and 0.27 (30%) in RPBE. These are too few for a pass.", "A lower arrangement may exist. A fragment that is no step's reactant has seldom had such a start.", "Of 161 random states and tops on covered faces, a search twice as long from another seed found one lower by over 0.1 eV for 29 (18%), by 1.12 eV at most, and only a higher one for 25. It found one for 1 of the 2 that had none.", "In 14 random cases with no spin in the narrower cells, VASP's r²SCAN+rVV10 gave the saddles' heights over their two ends within 0.008 eV of this program's on average (1.0% of their mean size), and 0.04 eV at worst."], "outcome": "The top is a saddle that was converged on DFT's forces, with a negative curvature along its mode. DFT relaxations from its two sides gave the structures before and after it. Those could stop at 0.05 eV/Å, so either may be a shelf and no true minimum.", "top_above_the_reactants_eV": {"covered": {"rev-vdW-DF2": 0.51, "r²SCAN+rVV10": 0.51, "optB88-vdW": 0.58, "RPBE": 1.02, "range": "0.51 eV, 78% of their mean size (0.07 eV without RPBE)"}, "clean": {"rev-vdW-DF2": 0.02, "r²SCAN+rVV10": 0.01, "optB88-vdW": 0.03, "RPBE": 0.04}}, "top_above_the_free_molecule_eV": {"covered": {"rev-vdW-DF2": 0.3, "r²SCAN+rVV10": 0.27, "optB88-vdW": 0.33, "RPBE": 1.16, "range": "0.89 eV, 173% of their mean size (0.06 eV without RPBE)", "signs": "agree"}, "clean": {"rev-vdW-DF2": -0.89, "r²SCAN+rVV10": -0.99, "optB88-vdW": -0.86, "RPBE": -0.27}}, "top_above_the_products_eV": {"covered": {"rev-vdW-DF2": 1.26, "r²SCAN+rVV10": 1.52, "optB88-vdW": 1.14, "RPBE": 0.81, "range": "0.71 eV, 60% of their mean size (0.38 eV without RPBE)"}, "clean": {"rev-vdW-DF2": 2.46, "r²SCAN+rVV10": 2.68, "optB88-vdW": 2.46, "RPBE": 2.41}}, "reaction_energy_eV": {"covered": {"rev-vdW-DF2": -0.75, "r²SCAN+rVV10": -1.01, "optB88-vdW": -0.56, "RPBE": 0.21, "range": "1.22 eV, 193% of their mean size (0.45 eV without RPBE)", "signs": "differ, but only by RPBE's"}, "clean": {"rev-vdW-DF2": -2.44, "r²SCAN+rVV10": -2.66, "optB88-vdW": -2.44, "RPBE": -2.37}}, "rates": {"about": "By transition-state theory, at kT/h over the highest in free energy of the top and the two sides, with no tunnelling, diffusion or count of equivalent paths. Where two fragments meet, a constant is per site, and is to be multiplied by both coverages. The adsorbate's atoms vibrate harmonically on a rigid slab, with imaginary modes and those under 50 cm⁻¹ raised to that, which understates the entropy of what is loosely bound. They leave out the layer's own vibrations and the entropy of its arrangements.", "°C": [200, 300, 400], "forward": {"rev-vdW-DF2_zero_point_change_to_the_top_eV": -0.06, "rev-vdW-DF2_prefactor_over_the_top_at_300_°C_per_s": "6.5e+11", "log10_rate_constant_per_s": {"rev-vdW-DF2": [7.1, 7.9, 8.5], "r²SCAN+rVV10": [7.1, 7.9, 8.5], "optB88-vdW": [6.3, 7.2, 7.9], "RPBE": [1.6, 3.4, 4.6], "range": [5.5, 4.5, 3.9], "range_without_RPBE": [0.8, 0.7, 0.6]}}, "backward": {"rev-vdW-DF2_zero_point_change_to_the_top_eV": -0.11, "rev-vdW-DF2_prefactor_over_the_top_at_300_°C_per_s": "3.2e+13", "log10_rate_constant_per_s": {"rev-vdW-DF2": [1.2, 3.4, 5.0], "r²SCAN+rVV10": [-1.6, 1.2, 3.1], "optB88-vdW": [2.4, 4.4, 5.9], "RPBE": [6.0, 7.4, 8.4], "range": [7.6, 6.2, 5.3], "range_without_RPBE": [4.0, 3.2, 2.8]}}, "from_the_gas": {"about": "Of an ideal gas that is trapped at every collision, and then either leaves or takes this step, on 15 sites a nm². It assumes a free way to where the path begins, which may be a ready hole in the layer, so the real chance may be orders of magnitude lower.", "collisions_per_site_and_s_at_10_Pa": [7100.0, 6500.0, 6000.0], "log10_chance_per_collision_if_the_way_in_is_free": {"rev-vdW-DF2": [-5.3, -4.7, -4.2], "r²SCAN+rVV10": [-5.0, -4.4, -4.0], "optB88-vdW": [-5.5, -4.9, -4.4], "RPBE": [-14.4, -12.2, -10.6], "range": [9.4, 7.8, 6.6], "range_without_RPBE": [0.5, 0.5, 0.4]}}}, "in_rev-vdW-DF2": {"apart": {"HI*": "it lies clear of the slab", "H*": "H to 3 Mo", "I*": "I to 3 Mo"}, "along_the_path": {"before": {"eV_against_the_top_on_the_structures_mesh": -0.25, "parting_I1–H2_Å": 1.63, "bonded": "it lies clear of the slab"}, "top": {"eV_against_the_top_on_the_structures_mesh": 0.0, "parting_I1–H2_Å": 1.96, "bonded": "no bond to the slab"}, "after": {"eV_against_the_top_on_the_structures_mesh": -0.44, "parting_I1–H2_Å": 3.25, "bonded": "H to 3 Mo"}}, "at_the_top": {"bonds_to_the_slab_Å": "none, and the nearest contact is 2.33 Å", "own_bonds_Å": {"I1–H2": 1.96}, "bader_charge_e": -0.33, "bader_charges_e": {"I1": -0.2, "H2": -0.12}, "work_function_eV": {"the_layer_alone": 4.63, "with_it": 5.1}, "wavenumbers_cm-1": "704i 46 64 93 618 732", "to_the_nearest_spectators_Å": ["I1–Cl(l) 3.32", "I1–Cl(l) 3.43", "I1–Cl(l) 3.43"], "structure_Å": "I1 0.00 0.00 3.56; H2 -0.18 0.06 1.61; Cl(l) 0.27 -2.70 1.65; Cl(l) 1.79 2.18 1.61; Cl(l) -1.45 2.48 1.69"}}, "notes": ["HI* is bound differently on the clean face (I to 2 Mo), so the two faces' values are of unlike states.", "On the clean face, the saddle's mode hardly changes the reacting I–H distance, so it's mainly another motion, such as a turn, a slide or an approach to the slab.", "In RPBE the reactant lies above the free molecule at this structure, so barriers and rates from that state mean little there."], "doubts": ["Some of these results are doubtful; see the notes after them."], "notes_on_the_results": {"doubts": ["In rev-vdW-DF2 1 of 5 starts of HI* on the clean face didn't stay as they were. The lowest of those became H* + I*, 2.49 eV below the given state, which may be short-lived.", "Past the top one product has yet to bond to the surface. DFT didn't follow the rest of the way, so the barrier may be too low."]}, "run_times": ["a search for a fragment's layers with the learned potential PET-MAD (80 atoms): 1,005 s on 16 vCPUs (AMD EPYC).", "anneals by molecular dynamics, and relaxations with a learned potential, and not DFT (74 atoms): 76 s on one shared H100.", "relaxations with a learned potential, and not DFT (74 atoms): 2 s on one shared H100.", "rev-vdW-DF2 relaxation of a slab in our DFT code, 5 runs (74 atoms): 46 to 152 s each on 16 vCPUs (AMD EPYC, Intel Xeon).", "rev-vdW-DF2 single point on a slab in our DFT code, with a search for lower electronic states, 4 runs (74 to 76 atoms): 24 to 526 s each on 16 vCPUs (AMD EPYC).", "a search for a fragment's poses with the learned potential PET-MAD (66 atoms): 102 s on 16 vCPUs (AMD EPYC).", "a search for a step's saddles with the learned potential PET-MAD, 3 runs (66 to 76 atoms): 617 to 870 s each on 16 vCPUs (AMD EPYC, Intel Xeon).", "a search for a fragment's poses among spectators with the learned potential PET-MAD (76 atoms): 290 s on 16 vCPUs (Intel Xeon).", "rev-vdW-DF2 search for a saddle and its ends in our DFT code, with the learned potential PET-MAD choosing the steps, 3 runs (76 atoms): 428 to 730 s each on 16 vCPUs (AMD EPYC).", "r²SCAN+rVV10 single point on a slab in our DFT code, with a search for lower electronic states, 2 runs (74 to 76 atoms): 152 to 365 s each on 16 vCPUs (AMD EPYC, Intel Xeon).", "optB88-vdW single point on a slab in our DFT code, with a search for lower electronic states, 2 runs (74 to 76 atoms): 42 to 133 s each on 16 vCPUs (AMD EPYC, Intel Xeon).", "RPBE single point on a slab in our DFT code, with a search for lower electronic states, 2 runs (74 to 76 atoms): 41 to 76 s each on 16 vCPUs (AMD EPYC, Intel Xeon).", "rev-vdW-DF2 force constants of an adsorbate by finite differences in our DFT code (76 atoms): 660 s on 16 vCPUs (Intel Xeon)."]}